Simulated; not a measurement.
{"formula": "ZrSbH", "space_group": "P-6m2", "property": "electric field gradients and quadrupole couplings", "method": {"name": "r²SCAN", "program": "dft", "known_error": "In our tests on 74 crystals, 83 quadrupole couplings of various elements lay typically 10% from the measured ones, and within 25% four times in five, though small ones can be far off."}, "notes": ["The gradients are for atoms at rest. Vzz is the tensor's principal value of largest size. A coupling is the size of eQVzz/h, for the isotope's tabulated quadrupole moment Q (Stone, IAEA, INDC(NDS)-0833, 2021).", "Spin–orbit coupling is left out, which can move the gradients at and beside Sb. In our tests it moved some heavy elements' by next to nothing, and Bi's in Bi₂Se₃ by over half.", "Our tests had no ²H."], "caution": "Some of these results are doubtful; see the notes after them.", "structure": {"cell": {"a": 3.781, "c": 3.972}, "sites": [["Zr", "1a", 0, 0, 0], ["Sb", "1d", "1/3", "2/3", 0.5], ["H", "1e", "2/3", "1/3", 0]], "relaxed_in": "r²SCAN", "starting_structure": "a calculated one from the Alexandria database"}, "values": {"sites": {"Zr": {"Vzz_1e21_V_per_m2": -0.28, "asymmetry": 0.0, "isotope": "91Zr", "quadrupole_coupling_size_MHz": 1.21, "highest_NQR_line_MHz": 0.364}, "Sb": {"Vzz_1e21_V_per_m2": 0.82, "asymmetry": 0.0, "Vzz_axis": "along c", "isotope": "121Sb", "quadrupole_coupling_size_MHz": 10.8, "highest_NQR_line_MHz": 3.23}, "H": {"Vzz_1e21_V_per_m2": -0.47, "asymmetry": 0.0, "isotope": "2H", "quadrupole_coupling_size_MHz": 0.032, "highest_NQR_line_MHz": 0.024}}}, "ground_state": {"method": "r²SCAN", "program": "dft", "energy_above_hull_meV_per_atom": 0, "magnetic_order": "none"}, "notes_on_the_results": {"notes": ["By Löwdin's projections, Sb's p orbital along the axis of Vzz holds 1.22 electrons, and the two across it 1.22 each on average. These counts move charge from anions to cations, so they compare only between sites with like neighbours, and to about 0.03 electron. In our tests an imbalance of under 0.2 electron followed the gradient poorly.", "At Zr and H, a coarser mesh of k-points may change the gradient by up to a quarter, or by 0.04 × 10²¹ V/m² where it is small.", "The remaining notes are on the crystal's structure and ground state.", "The ground state's bands, in r²SCAN, touch or overlap only slightly, and that functional can close a real gap."]}, "run_times": {"this_property": ["r²SCAN single point with electric field gradients (3 atoms, 25,200 k-points): 14 s on 16 vCPUs (Intel Xeon).", "r²SCAN single point with electric field gradients (3 atoms, 10,164 k-points): 9 s on 4 vCPUs (AMD EPYC).", "r²SCAN single point (3 atoms, 5,100 k-points): 6 s on 4 vCPUs (AMD EPYC).", "Together these used 4.7 vCPU-minutes."]}}